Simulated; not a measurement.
{"material": "amorphous Al₅₄La₄₆ oxynitride with 5% N", "nominal_atomic_percent": {"Al": 21.92, "La": 18.67, "N": 2.97, "O": 56.44}, "how_its_cells_were_made": "The learned potential PET-MAD-S 1.6 cooled 6 melts of about 101 atoms (starting temperature 3400 to 4200 K) at 76 to 93 K/ps, with its pressure corrected to DFT's, to 45% of their starting temperature, and then to 300 K in a few ps. VASP, in r²SCAN+rVV10 without spin, then relaxed each glass's atoms and volume at 0 K. Springs kept the hot anions from pairing. So fast a quench leaves more disorder than a real glass has, and the composition may really crystallise or unmix.", "cells": 6, "density": {"method": "The volume that VASP's r²SCAN+rVV10 gave after the learned potential's quench.", "known_error": "It was 4% from the measured density (root mean square) in 45 oxide glasses and dense films.", "g_per_cm3": 4.77}, "thermal_conductivity": {"method": "Calculated by the harmonic theory of Allen and Feldman, in r²SCAN+rVV10 without spin, by our plane-wave PAW DFT code. That relaxed each cell's atoms again at its volume, to 0.003 eV/Å, and found its force constants by perturbation theory, at 500 eV and Γ. They were interpolated to 4×4×4 wavevectors, with the long-ranged forces of the Born charges. A mode's diffusivity sums its couplings to the others by the heat flux, and we gave that sum's delta function a Gaussian's standard deviation of 1.1 meV, which is four spacings of the lower half of the modes. The modes have Bose–Einstein statistics, and the structure is frozen at every temperature. Anharmonicity, the long free paths of sound waves, any electrons' heat and a film's interfaces are left out.", "known_error": "It usually reads low, and it failed its check on films. For about 55 bulk oxide glasses at room temperature, it gave a median 0.8 of the measured value, and 0.65 to 1.1 for eight in ten. About a quarter of those were measured as diffusivities, which we multiplied by our own heat capacities. For 19 oxide and nitride films the median was 0.8 too, but that range was 0.5 to 1.6, and it predicted the changes between one laboratory's films no better than assuming none. In–Zn and In–Ga–Zn oxides read 0.45 to 0.75, and no oxide of Hf or Zr could be checked. Other temperatures are nearly unchecked, and the cold values can be much lower still, as Si₃N₄'s was at 100 K.", "numerical_tests": "In tests on three to fourteen oxide cells each, other k-points, a higher cutoff or HSE06 moved the value at 300 K by under 2%. Twice the atoms moved Al₂O₃'s by 2%, and SiO₂'s by −1 ± 8%. VASP's force constants, with our own sum, agreed within 3% in two cells.", "at_300_k_w_per_m_k": 0.764, "its_standard_error_over_the_cells": 0.02, "by_cell_at_300_k_w_per_m_k": {"1": 0.729, "2": 0.815, "3": 0.741, "4": 0.757, "5": 0.725, "6": 0.821}, "thermal_diffusivity_at_300_k_mm2_per_s": 0.361, "by_temperature_w_per_m_k": {"100 K": 0.382, "150 K": 0.532, "200 K": 0.637, "250 K": 0.712, "300 K": 0.764, "400 K": 0.831, "500 K": 0.868, "600 K": 0.891}}, "minimum_thermal_conductivity": {"method": "Cahill and Pohl's formula, for comparison, with the speeds of sound from Voigt's averages of VASP's r²SCAN+rVV10 elastic constants. For those a learned potential proposed how the ions follow a strain.", "known_error": "For about 75 oxides and nitrides, the value at 300 K was a median 1.0 times the measured one, and 0.7 to 1.6 for eight in ten. Such cells' Young's moduli average about a fifth under the measured ones, so the speeds are probably a tenth low.", "longitudinal_and_transverse_speeds_km_per_s": [5.35, 2.75], "at_300_k_w_per_m_k": 0.91, "at_high_temperature_w_per_m_k": 1.0}, "thermodynamics": {"method": "Our harmonic sums over the same r²SCAN+rVV10 modes of our DFT code, at constant volume.", "known_error": "They weren't checked against measurements. They leave out anharmonicity, expansion, the glass transition and the configurational entropy.", "heat_capacity_j_per_g_k": {"100 K": 0.19, "150 K": 0.279, "200 K": 0.35, "250 K": 0.404, "300 K": 0.444, "400 K": 0.499, "500 K": 0.531, "600 K": 0.551}, "vibrational_entropy_at_300_k_j_per_k_and_mole_of_atoms": 19.8, "zero_point_energy_mev_per_atom": 72.0}, "vibrations": {"method": "Our sums over the same harmonic r²SCAN+rVV10 modes and Allen–Feldman diffusivities of our DFT code, with the cells pooled. A participation ratio is 1 where all atoms share a mode's energy equally.", "known_error": "They weren't checked against measurements. In four cells of various glasses, VASP's wavenumbers agreed within about 5 cm⁻¹ (root mean square). So small a cell describes the lowest band poorly, and overstates a localised mode's participation ratio.", "columns": ["per cent of the modes", "their mean diffusivity in mm²/s", "per cent of the conductivity at 300 K", "their mean participation ratio at Γ", "per cent of the infrared intensity at Γ, by the Born charges of every cell"], "by_wavenumber_per_cm": {"0 to 50": [2.1, 0.77, 6.1, 0.14, 0.2], "50 to 100": [8.3, 0.479, 14.9, 0.19, 1.5], "100 to 150": [9.2, 0.396, 13.3, 0.27, 3.6], "150 to 200": [8.5, 0.354, 10.7, 0.41, 6.9], "200 to 250": [8.4, 0.346, 9.9, 0.45, 6.4], "250 to 300": [7.7, 0.351, 8.9, 0.43, 6.7], "300 to 350": [7.4, 0.372, 8.5, 0.4, 7.1], "350 to 400": [7.1, 0.412, 8.5, 0.41, 7.3], "400 to 450": [5.9, 0.393, 6.2, 0.42, 6.3], "450 to 500": [4.9, 0.329, 4.0, 0.36, 4.5], "500 to 550": [3.7, 0.227, 1.9, 0.29, 3.3], "550 to 600": [3.6, 0.178, 1.3, 0.24, 4.9], "600 to 650": [3.5, 0.175, 1.2, 0.22, 5.2], "650 to 700": [4.1, 0.167, 1.2, 0.21, 7.1], "700 to 750": [4.2, 0.158, 1.0, 0.17, 9.2], "750 to 800": [4.5, 0.188, 1.1, 0.19, 9.2], "800 to 850": [3.6, 0.203, 0.9, 0.15, 5.4], "850 to 900": [2.5, 0.17, 0.4, 0.09, 3.5], "900 to 950": [0.7, 0.086, 0.1, 0.03, 1.1], "950 to 1000": [0.2, 0.04, 0.0, 0.02, 0.5]}}, "dielectric_response": {"method": "Perturbation theory in r²SCAN+rVV10 by our DFT code, on a shifted 2×2×2 mesh, with the ions' part from the harmonic modes at Γ. One soft mode can dominate that part in a cell, so these are medians over every cell.", "known_error": "These weren't themselves checked against measurements. In 356 oxide cells both constants were a median 2% above those of a method in VASP, whose static constant erred by about 25% against measured oxides. That one was 1.6 to 1.8 times too high for five of nine films with much La or Zr, and only 0.4 to 0.6 of the four highest measured constants, those of Nb₂O₅, SrTa₂O₆, LaLuO₃ and a bismuth borate.", "electronic_dielectric_constant": 3.55, "static_dielectric_constant": 16.3, "mean_born_charges_e": {"Al": 2.61, "La": 3.97, "N": -2.5, "O": -2.2}}, "run_times": ["r²SCAN+rVV10 relaxation, perturbation theory with a field and Allen–Feldman sums in our DFT code, 6 runs (101 atoms): 541 to 688 s each on 16 vCPUs (AMD EPYC)."]}